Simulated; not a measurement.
{"formula": "C", "space_group": "Fd-3m", "property": "the gap, split-off energies, and Rashba and valley splittings of an insulator", "method": {"name": "a study of the band edges with spin–orbit coupling, starting from the crystal as relaxed in r²SCAN", "program": "dft", "settings": {"functional": "r2SCAN"}, "run_in": "r²SCAN with spin–orbit coupling", "as_run": ["The DFT code calculated the crystal again in r²SCAN with spin–orbit coupling, self-consistently and with no atom moved."], "in_general": "The DFT code finds the band edges self-consistently with spin–orbit coupling, on the ground state's structure. A Rashba or other linear coefficient is half the slope at which the spins' branches part, from where time reversal joins them. In r²SCAN, split-off energies lie typically 5% under the measurements in Carrier and Wei (arXiv:cond-mat/0403409). One giant Rashba splitting matches Sakano's photoemission (arXiv:1205.3005). The gaps are too narrow. The DFT code gives the levels and spins. Our own scripts take their differences and slopes, and take the crystal field out of a split-off energy by Hopfield's model."}, "notes": ["The DFT code calculated the crystal again in r²SCAN with spin–orbit coupling, self-consistently and with no atom moved.", "The crystal has an inversion, which with time reversal keeps every level twofold, so no band's spins are split."], "values": {"band_gap_with_spin–orbit_coupling_in_r²SCAN_in_eV": 4.36, "split-off_energy_of_the_valence_edge_in_r²SCAN_in_eV": 0.013, "spin_splitting_at_the_valence_edge_in_r²SCAN_in_meV": 0, "linear_coefficient_of_the_valence_edge's_spin_splitting_in_r²SCAN_in_eV_Å": 0, "share_of_Rashba's_pattern_in_the_valence_edge's_spins_in_r²SCAN_in_%": 0, "share_of_the_valence_edge's_spins_on_one_axis_in_r²SCAN_in_%": null, "overall_share_of_the_valence_edge's_spins_on_one_axis_in_r²SCAN_in_%": null, "split-off_energy_of_the_conduction_edge_in_r²SCAN_in_eV": null, "spin_splitting_at_the_conduction_edge_in_r²SCAN_in_meV": 0, "linear_coefficient_of_the_conduction_edge's_spin_splitting_in_r²SCAN_in_eV_Å": 0, "share_of_Rashba's_pattern_in_the_conduction_edge's_spins_in_r²SCAN_in_%": 0, "share_of_the_conduction_edge's_spins_on_one_axis_in_r²SCAN_in_%": null, "overall_share_of_the_conduction_edge's_spins_on_one_axis_in_r²SCAN_in_%": null, "valley_splitting_of_the_valence_edge_in_r²SCAN_in_meV": 0}, "structure": {"origin_choice": 2, "cell": {"a": 3.56}, "sites": [["C", "8a", 0.125, 0.125, 0.125]], "relaxed_in": "r²SCAN", "starting_structure": "a measured one from the Crystallography Open Database"}, "notes_on_the_results": {"notes": ["Band gap with the coupling: 4.36 eV, indirect, from Γ to a point near k = (0.72, 0, 0), against 4.36 eV without it. Here k is in the reciprocal axes of the conventional cell.", "Without the coupling, the valence edge at Γ is a threefold level. With it, the edge there is fourfold, counting spins, and a twofold level lies 13 meV lower, which is the split-off energy.", "Without the coupling, the conduction edge isn't a threefold level that lies clear of the other bands, so it gets no split-off energy."]}, "run_times": {"this_calculation": ["r²SCAN+SOC single point with band energies (2 atoms, 9×9×9 k-mesh, with a search for the band edges over many further k-points): 2 s on 4 vCPUs (Intel Xeon)."]}}